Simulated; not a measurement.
{"formula": "Fe2NbBr8", "space_group": "C2/m", "property": "refractive index and optical absorption", "method": {"name": "r²SCAN+U+rVV10 by independent particles, moved to HSE06's gap, without excitons, local fields, phonons or spin–orbit coupling", "program": "dft", "known_error": "We have no test on magnets, and in our tests on 54 other crystals with direct gaps over 1.2 eV, it missed the refractive index measured below the gap by 3% on average."}, "notes": ["HSE06 can hold up moments and open a false gap in a compound that is really a metal, as many with one d electron or a mixed valence are.", "The onsets share the error of HSE06's gap. In our tests on 44 magnetic insulators of 3d metals, HSE06 missed the measured gap, mostly an edge of absorption, by 0.7 eV on average, and was usually too wide.", "The remaining notes are on the crystal's structure and ground state.", "r²SCAN+U+rVV10 can choose the wrong magnetic order, or give one to a crystal that really has none."], "caution": "Some of these results are doubtful; see the notes after them.", "values": {"refractive_index_at_long_wavelengths": 2.16, "electronic_permittivity": 4.68, "refractive_index_at_589_nm": 2.44, "refractive_index_at_589_nm_by_polarisation": {"along b": 2.15, "at 37° from c": 2.23, "at 37° from a": 2.88}, "birefringence_at_long_wavelengths": 0.307, "birefringence_at_589_nm": 0.733, "abbe_number": null, "onset_of_direct_absorption_at_1_per_μm_eV": 1.62, "onset_above_band_gap_eV": 0.11, "onset_of_direct_absorption_at_10_per_μm_eV": 2.27, "direct_absorption_at_589_nm_per_μm": 0.017, "efficiency_of_an_ideal_solar_cell_0.5_μm_thick_by_direct_absorption_percent": 21.0}, "structure": {"cell": {"a": 13.562, "b": 7.702, "c": 6.248, "beta": 89.96}, "sites": [["Fe", "4i", 0.1691, 0, 0.3858], ["Nb", "2a", 0, 0, 0], ["Br", "4i", 0.1639, 0, 0.7833], ["Br", "4i", 0.334, 0, 0.2837], ["Br", "8j", 0.0712, 0.2456, 0.2379]], "relaxed_in": "r²SCAN+U+rVV10 (U = 2.5 eV on Fe)", "starting_structure": "a calculated one from the Alexandria database"}, "ground_state": {"method": "r²SCAN+U+rVV10", "program": "dft", "energy_above_hull_meV_per_atom": 126, "magnetic_order": "antiferromagnetic"}, "notes_on_the_results": {"notes": ["Every transition is moved up by 0.95 eV, which makes the least direct gap 1.57 eV, as in HSE06. The band gap in HSE06 is 1.51 eV, and without phonons nothing is absorbed between the two.", "The transition across r²SCAN+U+rVV10's least direct gap is forbidden or nearly so: its Kane energy 2|p|²/m is under 0.01 eV. The first transition at that point whose mean Kane energy is 1 eV or more lies 2.62 eV higher.", "Some polarisation reaches 1 per μm at 1.61 eV, but from 1.95 to 2.15 eV none does, and only at 2.22 eV do they all. The first polarisation lies at 8° from c and the last at 36° from c, 44° apart. In between, the strongest absorption falls back to 0.00 per μm, at 2.05 eV.", "Up to 9 eV, the mean ε₂, smoothed by 0.1 eV, has 7 peaks, of which the lowest in energy and the most prominent are 1.4 at 1.7 eV, 3.5 at 2.4 eV, 3.5 at 4.4 eV and 3.3 at 5.6 eV.", "Light of 589 nm lies above the direct gap, so the index there is the real part of a complex one, which we haven't tested and which can change fast with the wavelength. The mean index doesn't rise from 656 nm to 486, where it is 2.11 and 1.85, so it has no Abbe number.", "Sunlight (AM1.5G) offers 28.7 mA/cm² above the band gap of 1.51 eV, of which a film 500 nm thick on a mirror, with no reflection at its front, absorbs 19.0 by direct transitions. With only the radiative loss of a perfect absorber with that gap, a film's efficiency would be 21.0%. That is as uncertain as the absorption near the edge.", "The shift exceeds the gap that it corrects, so the strength of the absorption near the edge is uncertain. Where that absorption is strong, the index is uncertain too, even at long wavelengths. In a magnet one shift for all transitions is crude, and those within an ion's own shell, which colour many such crystals, are missing. Local fields would lower the index and the absorption most for light polarised perpendicular to its chains.", "A weaker band lies below the main absorption, and the onset at 1 per μm may be either's.", "The remaining notes are on the crystal's structure and ground state.", "The crystal's relaxation moved far from the starting structure.", "The crystal has moments on Nb, which has no U, and in our tests on such compounds the gap in r²SCAN+U+rVV10 was typically a third of HSE06's."]}, "run_times": {"this_property": ["HSE06 single point with band energies (22 atoms, 18 k-points, bands at 7 k-points, spin-polarised): 64 s on 32 vCPUs (Intel Xeon).", "r²SCAN+U+rVV10 single point with independent-particle optics (22 atoms, 64 k-points, 246 bands, k·p interpolation between the k-points, spin-polarised): 3.6 min on 16 vCPUs (Intel Xeon).", "r²SCAN+U+rVV10 single point with independent-particle optics (22 atoms, 64 k-points, 1 k-point for the optics, 65 empty bands, spin-polarised): 82 s on 16 vCPUs (Intel Xeon).", "Together these used 1.9 vCPU-hours."]}}